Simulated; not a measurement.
{"formula": "CaRuGe3", "space_group": "I4mm", "property": "orbital make-up of the electronic states", "method": {"name": "r²SCAN, with Löwdin's projections of the states", "program": "our DFT code", "known_error": "In our tests on 61 crystals, our DFT code and VASP agreed within 0.05 eV on a centre and 1 point on a share nine times in ten, but another choice of orbitals often changes a share by 10 to 60% of itself, and typically moves a centre by 0.1 eV, or by 0.3 for an early metal's d and 0.7 for a metal's p."}, "notes": ["Our DFT code projects the states on free atoms' orbitals, made orthogonal by Löwdin's method, and our own script averages over energy, so counts and shares are approximate.", "A shell's centre is the mean energy of the middle 80% of its filled states, over all its element's atoms, and its marks are the means around their 10% and 90% points. Its count includes its share of the bonds, so a formally empty shell has one too.", "Energies are from the Fermi level, and states are counted down to −12 eV, or −17 for Ge 4s and Ge 4p. A shell may have gaps between its marks, so its centre is a mean and needn't be a level. Weight in a distant band can pull a mark far out, and the centre too.", "Densities of states are of both spins, and are converged to about 5%, except beside narrow peaks and in dips. Those at the Fermi level are averaged over about 0.1 eV, so beside a steep edge they take in its tail.", "The rest of the states lies in shells that aren't named, such as most elements' outer s, or in no orbital, as between the atoms. Most metals' empty p shells aren't projected on, so their neighbours' counts and shares take in part of that weight.", "The empty d shell of Ca is projected on for the shares, and not for the counts.", "The d shell of Ca is wide enough to take in part of the neighbours' states, so its weight at the Fermi level can be too high."], "values": {"filled_shells": {"Ru 4d": {"electrons_per_atom": 7.6, "centre_eV": -2.4, "lower_mark_eV": -4.8, "upper_mark_eV": -0.7}, "Ge 4s": {"electrons_per_atom": 1.5, "centre_eV": -8.4, "lower_mark_eV": -11.2, "upper_mark_eV": -3.4}, "Ge 4p": {"electrons_per_atom": 2.8, "centre_eV": -3.18, "lower_mark_eV": -7.8, "upper_mark_eV": -0.7}}, "states_at_the_fermi_level_per_eV_per_atom": 0.51, "mean_states_per_eV_per_atom_in_ranges_from_the_fermi_level": {"−1.5 to 0 eV": 0.61, "−0.3 to 0 eV": 0.54, "0 to 0.3 eV": 0.46, "0 to 1.5 eV": 0.33}, "shares_at_the_fermi_level_percent": {"Ge 4p": 41, "Ru 4d": 33, "Ca 3d": 13, "Ge 4s": 7, "the rest": 5}, "states_at_the_fermi_level_per_eV_per_atom_of_its_element": {"Ca 3d": 0.34, "Ru 4d": 0.85, "Ge 4s": 0.063, "Ge 4p": 0.35}}, "structure": {"cell": {"a": 4.388, "c": 10.086}, "sites": [["Ca", "2a", 0, 0, 0], ["Ru", "2a", 0, 0, 0.3477], ["Ge", "2a", 0, 0, 0.5807], ["Ge", "4b", 0, 0.5, 0.2434]], "relaxed_in": "r²SCAN", "starting_structure": "a calculated one from the Alexandria database"}, "ground_state": {"method": "r²SCAN", "program": "our DFT code", "energy_above_hull_meV_per_atom": 87, "magnetic_order": "none"}, "notes_on_the_results": {"notes": ["Within 1.5 eV of the Fermi level the density of states, per eV and atom and averaged over about 0.1 eV, is highest (0.94) at −1.40 eV. It stays above half of that from −2.38 to −0.73 eV, which reaches beyond those 1.5 eV. Within 1.5 eV of the Fermi level it is lowest (0.24) at +1.10 eV."]}, "run_times": {"this_property": ["Our DFT code, r²SCAN single point with density of states, 2 runs (5 atoms, 9×9×9 k-mesh, 16×16×16 k-mesh for the density of states): 64 to 65 s each on 4 vCPUs (AMD EPYC).", "Of these, the runs added for the analysis of the shells (methods run: r²SCAN) used 4.3 vCPU-minutes.", "Of these, the runs added for the analysis of the Fermi level (methods run: r²SCAN) used 4.3 vCPU-minutes.", "A calculation may also rest on runs that weren't added for it."]}}